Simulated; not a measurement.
{"formula": "La2RuRh3Ge4", "space_group": "P-4m2", "property": "relaxed structure and formation energy", "method": {"name": "r²SCAN", "program": "dft", "known_error": "On alloys and other crystals with few anions or none in our tests, it missed measured formation enthalpies by 0.05 eV per atom and volumes by 1.5% on average. Its competing phases and elements may have used any of our builds. Put on one zero, their energies agreed within 0.13 meV per atom in nine of ten, but about one magnetic run in fifty ended in another state."}, "notes": ["A learned potential took the relaxation's first steps, and DFT finished it. No distortion of lower symmetry was looked for, except any that an order of spins or orbitals brings, so the crystal may be unstable against one.", "The hull is built from a list of measured and predicted phases of these elements, in the same method. Most of those were relaxed by a learned potential and then loosely by DFT, which in a few left the potential's cell as it was.", "In our tests the cohesive energies of 22 transition metals missed by 0.4 eV per atom on average, and a compound carries its elements' errors in proportion.", "The states at the Fermi level are averaged over about 0.1 eV.", "A label such as Rh1 counts that element's sites, in the structure's order.", "The formation energy is relative to double hcp La, hcp Ru, fcc Rh and diamond Ge.", "Our list of phases has no other structure of this formula, so none was compared."], "values": {"formation_energy_eV_per_atom": -0.92, "energy_above_hull_meV_per_atom": 0, "cohesive_energy_eV_per_atom": 5.52, "band_gap_eV": 0.0, "states_at_fermi_level_per_eV_per_atom": 0.38, "unenhanced_sommerfeld_coefficient_mJ_per_K2_per_mol_of_atoms": 0.89, "density_g_per_cm3": 8.69, "volume_Å3_per_atom": 18.7, "magnetic_order": "none", "dimensions_of_bonding": 3, "is_polar": false, "nearest_neighbours_Å": {"Rh–Ge": 2.44, "Ru–Ge": 2.44, "La–Ge": 3.28}, "neighbours": {"La": "8 Ge (4 at 3.28 and 4 at 3.29 Å), 2 Ru at 3.34 Å and 6 Rh (2 at 3.34 and 4 at 3.39 Å) [2 more Ge at 3.82 to 3.93 Å]", "Ru": "4 Ge at 2.44 Å, 4 Rh at 2.99 Å and 4 La at 3.34 Å", "Rh1": "4 Ge at 2.44 Å, 4 Ru at 2.99 Å and 4 La at 3.34 Å", "Rh2 and Rh3": "4 Ge at 2.47 Å, 4 Rh at 2.99 Å and 4 La at 3.39 Å", "Ge1": "4 Rh at 2.47 Å, 1 Ge at 2.73 Å and 4 La at 3.29 Å [1 more La at 3.93 Å]", "Ge2": "2 Ru at 2.44 Å, 2 Rh at 2.44 Å, 1 Ge at 2.73 Å and 4 La at 3.28 Å [1 more La at 3.82 Å]"}, "lowest_mixture_of_other_formulas": [{"formula": "LaRh2Ge2", "space_group": "I4/mmm", "share_of_atoms": 0.5, "formation_energy_eV_per_atom": -0.967, "structure_is_from": "the Materials Project"}, {"formula": "LaRuRhGe2", "space_group": "I-4m2", "share_of_atoms": 0.5, "formation_energy_eV_per_atom": -0.873, "structure_is_from": "the Materials Project"}], "energy_above_that_mixture_meV_per_atom": 0}, "structure": {"cell": {"a": 4.222, "c": 10.489}, "sites": [["La", "2g", 0, 0.5, 0.247], ["Ru", "1a", 0, 0, 0], ["Rh", "1b", 0.5, 0.5, 0], ["Rh", "1c", 0.5, 0.5, 0.5], ["Rh", "1d", 0, 0, 0.5], ["Ge", "2g", 0, 0.5, 0.622], ["Ge", "2g", 0, 0.5, 0.8827]], "relaxed_in": "r²SCAN", "before_relaxation": {"source": "a guess, made by putting other elements into another crystal's structure, and relaxing or resizing it with learned potentials", "space_group": "P-4m2", "cell": {"a": 4.215, "c": 10.577}, "sites": [["La", "2g", 0, 0.5, 0.2471], ["Ru", "1a", 0, 0, 0], ["Rh", "1b", 0.5, 0.5, 0], ["Rh", "1c", 0.5, 0.5, 0.5], ["Rh", "1d", 0, 0, 0.5], ["Ge", "2g", 0, 0.5, 0.6199], ["Ge", "2g", 0, 0.5, 0.8839]]}}, "notes_on_the_results": {"notes": ["The relaxed crystal is itself among the listed phases, one built by analogy with a form of La₂Rh₃IrGe₄.", "No lower state came from starting with parallel or opposed spins."]}, "run_times": {"relaxation_and_ground_state": ["The learned potential PET-MAD, first guess at the structure, which DFT may not use (10 atoms): 17 s on 4 vCPUs (AMD EPYC).", "r²SCAN single point, 9 runs (10 atoms): from 11 s (196 k-points, light settings) to 26 s (486 k-points) on 4 vCPUs (AMD EPYC), summing to 2.9 min.", "r²SCAN single point, 3 runs (20 atoms, spin-polarised, light settings): from 19 s (98 k-points) to 34 s (128 k-points) on 16 vCPUs (AMD EPYC), summing to 79 s.", "r²SCAN relaxation (10 atoms, 196 k-points, 5 steps): 26 s on 4 vCPUs (AMD EPYC).", "r²SCAN single point with band energies (10 atoms, 256 k-points, bands at 126 k-points): 14 s on 16 vCPUs (AMD EPYC).", "Together these used 39 vCPU-minutes."]}}